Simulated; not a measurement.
{"formula": "Rh5PdZn6", "space_group": "Cmmm", "property": "optical response and colour of a metal", "method": {"name": "r²SCAN", "program": "dft", "known_error": "In our tests on 21 metals, its reflectance near 633 nm missed the measured one by 4 percentage points in the median, but by 19 to 28 in copper, TiN and AuAl₂, and in an earlier test by 38 in VN."}, "notes": ["The spectrum is that of independent particles, without local fields or spin–orbit coupling. The free electrons' damping isn't calculated, but taken as 0.1 eV. The transitions between bands are smeared by 0.1 eV, and their lifetimes, which would smooth peaks and dips, are left out.", "A reflectance is a flat surface's at normal incidence, and the colour is that of its mirror reflection in daylight. They and ε are means over polarisations. The film is free-standing and has that mean ε, and the sunlight is AM1.5G. The sphere is far smaller than the wavelength, and a value for a range is a mean over photon energy.", "The lowest plasmon is taken as the first energy at which ε₁ rises through zero with an ε₂ under 2, or under 5 if that zero is sharp. The strongest peak of energy loss can lie far higher. Over 8 eV ε₁ often grazes zero, so the plasmon can be many eV wide, and another zero could have counted. Its energy hasn't been tested against measurement."], "values": {"unscreened_plasma_energy_of_free_electrons_eV": 6.12, "least_unscreened_plasma_energy_over_polarisations_eV": 5.86, "polarisation_of_plasmon_and_onset": "none, as they are those of the mean ε", "lowest_plasmon_eV": 19.19, "interband_onset_eV": null, "reflectance_percent": {"450 nm": 52, "550 nm": 52, "633 nm": 51, "650 nm": 51}, "permittivity_at_633_nm": {"ε1": -1.2, "ε2": 15}, "interband_ε2": {"0.5 eV": 35, "0.75 eV": 20, "1 eV": 15, "1.25 eV": 12, "1.5 eV": 12, "2 eV": 15, "3 eV": 11, "5 eV": 4.7}, "plasmonic_quality_−ε1/ε2_at_633_nm": 0.08, "colour_CIELAB": {"L*": 77, "a*": -1, "b*": 0, "C*": 1}, "sunlight_absorbed_by_an_opaque_piece_percent": 37, "daylight_through_a_10_nm_film_percent": 29, "width_of_hyperbolic_range_eV": 0.0, "absorption_of_a_small_sphere_in_water_um2_per_um3": {"400 to 700 nm": 19, "700 to 1350 nm": 7.5}, "mean_interband_ε2_from_800_to_2500_nm": 17}, "structure": {"cell": {"a": 4.227, "b": 12.68, "c": 5.991}, "sites": [["Rh", "2a", 0, 0, 0], ["Rh", "4i", 0, 0.334, 0], ["Rh", "4j", 0, 0.3339, 0.5], ["Pd", "2d", 0, 0, 0.5], ["Zn", "4l", 0, 0.5, 0.2471], ["Zn", "8n", 0, 0.168, 0.2481]], "relaxed_in": "r²SCAN", "starting_structure": "a calculated one from the Alexandria database"}, "ground_state": {"method": "r²SCAN", "program": "dft", "energy_above_hull_meV_per_atom": 2, "magnetic_order": "none"}, "notes_on_the_results": {"notes": ["The free electrons' plasma energy is 6.12 eV (6.4 along a, 6.0 along b and 5.9 along c). The mean ε₁ first rises through zero at 4.58 eV, but with an ε₂ of 4.8 that is too damped to count as a plasmon. With such a loss a zero counts only if its width is under a fifth of its energy, and this one's width is 2.05 eV. The lowest zero that is sharp, or has little loss, is the plasmon at 19.19 eV.", "Up to 8 eV, the mean ε₂ of the transitions between bands has local peaks of 15 at 2.2 eV and 8.3 at 5.6 eV. It is already over 1 at 0.3 eV, the lowest energy that is looked at, so no onset is given. A clear window, in which it stays under 1 just above the plasmon, is looked for only where the plasmon lies under 5 eV.", "At 633 nm, depending on the polarisation, it reflects 51% along a, 52% along b and 50% along c, a contrast of 2 points.", "Between 0.5 and 5 eV, a small sphere of it in water absorbs with its most prominent peak at 4.43 eV, where its cross-section for each volume is 70 μm² per μm³ and ε is −0.76 + 5.1i for the polarisation that absorbs most. The sphere's plasmon needs ε₁ near −3.5 and a small ε₂.", "From 2.16 eV to 2.25 eV, ε₁ is negative for one polarisation and positive for another, and that is the widest of several such stretches. But to count as hyperbolic it has to be larger in size than ε₂ in both, and no such range is 0.05 eV wide. Within that stretch it comes nearest at 2.20 eV, where ε is −1.8 + 16i along a, −2.5 + 16i along b and 0.21 + 15i along c."]}, "run_times": {"this_property": ["r²SCAN single point with independent-particle optics (12 atoms, 420 k-points, 210-point k-mesh for the optics, 171 bands, k·p interpolation between the k-points): 3.6 min on 4 vCPUs (AMD EPYC)."]}}